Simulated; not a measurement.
{"molecule": "SiMe3(OCH2CF3)", "what": "The cross section and rate for the ionisation of trimethyl(2,2,2-trifluoroethoxy)silane by electrons, with its polarisability, in the gas", "formula": "C5H11F3OSi", "ligands": {"Me": "methyl", "OCH2CF3": "2,2,2-trifluoroethoxo"}, "about": "Each species is calculated as one molecule in vacuum, in its lowest form found. Molecules are chosen to fill series, and some have never been made.", "series": ["The ions of MMe3(OCH2CF3), in the gas", "The ions of Si(OCH2CF3)X3, in the gas", "The ions of SiMe3X, in the gas"], "method": {"structure": "The lowest form found of the neutral, a singlet, from starts that the learned potential OrbMol-v2 proposed. It was relaxed in ωB97X-D3(BJ), in PySCF.", "cross_section": "The binary-encounter-Bethe (BEB) model of Kim and Rudd (Phys. Rev. A 50, 3954), a formula with no fitted constant, on the binding and kinetic energies of Hartree–Fock orbitals from PySCF 2.15.1. Those are in def2-TZVP. The level with the largest share (92%) of the orbital that ωB97X-D3(BJ)'s ion lacks is moved to ωB97M-V's vertical ionisation energy, as is any that lies above that, and the others keep Hartree–Fock's energies, which are often too deep. The rates depend strongly on those levels, so they're rougher than the peak. It's the total over all the ions that a collision gives, but leaves out excitation followed by autoionisation. Orbitals of like energies are listed together. Atoms beyond Ne have that basis uncontracted, and SBKJC core potentials, after Huo and Kim (Chem. Phys. Lett. 319, 576). Ionisation from those cores is left out.", "on_G₀W₀'s_levels": "The same sum, on ωB97X-D3(BJ)'s orbitals in that basis, with their binding energies from PySCF's G₀W₀ (density-fitted, by analytic continuation), and with no level moved. Each estimates a band of the photoelectron spectrum, without spin–orbit coupling, though beyond about 20 eV a real band often breaks up into satellites. Levels that DFT puts deeper than 40 eV only keep DFT's energies, and are marked so. A level's make-up is Löwdin's, in the free atoms' orbitals.", "dipole_and_polarisability": "ωB97M-V without its VV10 term, in PySCF, with all electrons in x2c-TZVPPall and diffuse functions. The polarisability is the electronic part alone, from the dipole in small static fields."}, "checks_against_measurements": ["On 13 measured peak cross sections of main-group molecules (etchants, CO2 and halides of Si, Ga, Ge and Sn), BEB on Hartree–Fock's levels is off by a mean of 1.54 Å² (20.6%), and it misses the limits that were set beforehand (20% in values, 50% in their differences, and 85% of those with the right sign). Its mean signed error is -9.8%, and its largest is 3.71 Å². Its differences between related molecules are 38% off, and 10 of the 11 that are clearly not zero have the right sign. On those 13, BEB on G₀W₀'s levels is off by 22.7%, and misses the limits too. On 7 more (alcohols, oxides of nitrogen and C2H2), which are too few to judge, the two are off by 12.5% and 20.6%, or 16.1% and 19.5% with a rough value for SiMe4.", "The rates, and the cross sections away from the peak, aren't checked.", "On 240 measured photoelectron bands up to 20 eV, of 50 small closed-shell molecules with no metal (matched in order), G₀W₀ is off by a mean of 0.24 eV (1.6%) and at most 1.0 eV, which passes the limit of 3% that was set beforehand. On 58 measured first bands of closed shells, many with heavy atoms, G₀W₀ is off by a mean of 0.15 eV (1.3%) and at most 0.5 eV, which passes the limit of 3% that was set beforehand. Radicals' aren't checked.", "On 16 measured polarisabilities (of hydrides, halides, three metallocenes and OsO4), ωB97M-V is off by a mean of 0.31 Å³ (3.6%), which passes the limit of 6% that was set beforehand, as do its trends. It had no case like this one, so this counts as unchecked."], "vertical_ionisation_energy_eV": {"ωB97M-V": 10.17, "PBE0-D3(BJ)": 9.82, "r²SCAN-D4": 9.54, "B2GP-PLYP-D3(BJ)": 10.16}, "Hartree–Fock_orbitals_[binding_eV,kinetic_eV,electrons]": [[11.5, 37.5, 2, "moved to the ionisation energy"], [11.9, 32.6, 2], [13.4, 48.7, 4], [14.6, 27.4, 4], [14.9, 28.5, 4], [15.4, 25.5, 4], [16.2, 28.6, 2], [16.8, 61.0, 2], [17.4, 55.2, 2], [17.8, 91.2, 4], [18.2, 80.3, 2], [18.9, 66.2, 2], [19.4, 81.0, 2], [19.6, 61.7, 2], [21.5, 59.4, 2], [22.3, 73.5, 4], [24.9, 64.4, 2], [25.3, 34.5, 4], [26.4, 31.1, 2], [28.4, 56.6, 2], [37.4, 68.3, 2], [44.3, 105.2, 4], [46.9, 91.3, 2], [305.7, 435.9, 8], [313.0, 436.5, 2], [559.5, 794.3, 2], [716.6, 1013.4, 6]], "BEB_cross_section_Å²": {"12 eV": 0.226, "15 eV": 1.04, "20 eV": 4.36, "30 eV": 10.4, "50 eV": 16.4, "70 eV": 18.3, "100 eV": 18.5, "200 eV": 15.6, "500 eV": 9.58, "1000 eV": 5.93}, "its_peak": {"eV": 88, "Å²": 18.6}, "BEB_rate_coefficient_for_Maxwellian_electrons_m³_per_s": {"kT = 2 eV": {"value": 1.9e-16, "with_the_methods'_highest_and_lowest_ionisation_energies": [1.9e-16, 2.3e-16]}, "kT = 3 eV": {"value": 1.9e-15, "with_the_methods'_highest_and_lowest_ionisation_energies": [1.9e-15, 2.2e-15]}, "kT = 5 eV": {"value": 1.6e-14, "with_the_methods'_highest_and_lowest_ionisation_energies": [1.6e-14, 1.7e-14]}, "kT = 10 eV": {"value": 1e-13, "with_the_methods'_highest_and_lowest_ionisation_energies": [1e-13, 1e-13]}}, "on_G₀W₀'s_levels": {"G₀W₀_levels_[binding_eV,kinetic_eV,electrons,make-up]": [[10.6, 46.3, 2, "47% C 2p, 33% O 2p"], [11.0, 38.1, 2, "57% C 2p"], [12.1, 45.7, 2, "44% O 2p, 28% C 2p"], [12.1, 46.1, 2, "36% C 2p, 31% O 2p"], [13.9, 28.3, 4, "57% C 2p, 37% H 1s"], [14.0, 32.7, 4, "55% C 2p, 31% H 1s"], [14.5, 37.4, 4, "50% C 2p, 27% H 1s"], [14.9, 55.7, 2, "37% F 2p, 30% C 2p"], [15.2, 90.8, 2, "92% F 2p"], [15.4, 61.7, 2, "51% F 2p, 24% C 2p"], [15.4, 76.1, 2, "73% F 2p"], [15.5, 53.7, 2, "41% F 2p, 32% C 2p"], [16.5, 73.2, 2, "72% F 2p"], [16.8, 83.5, 2, "95% F 2p"], [16.9, 57.7, 2, "46% F 2p, 26% C 2p"], [17.7, 44.2, 2, "33% C 2p, 23% O 2p"], [19.2, 54.1, 2, "33% F 2p, 31% C 2p"], [20.2, 73.9, 4, "69% F 2p"], [22.3, 34.7, 4, "50% C 2s, 36% H 1s"], [22.3, 69.4, 2, "44% F 2p"], [23.2, 32.6, 2, "47% C 2s, 30% H 1s"], [25.0, 56.0, 2, "34% C 2s"], [31.7, 68.3, 2, "62% O 2s"], [38.3, 105.6, 4, "82% F 2s"], [40.9, 89.5, 2, "68% F 2s, 20% C 2s"], [279.7, 435.5, 8, "99% C 1s", "DFT's"], [286.3, 435.9, 2, "100% C 1s", "DFT's"], [523.0, 793.8, 2, "100% O 1s", "DFT's"], [674.7, 1012.8, 6, "100% F 1s", "DFT's"]], "BEB_cross_section_Å²": {"12 eV": 0.226, "15 eV": 1.49, "20 eV": 5.57, "30 eV": 12.5, "50 eV": 18.9, "70 eV": 20.8, "100 eV": 20.9, "200 eV": 17.5, "500 eV": 10.7, "1000 eV": 6.6}, "its_peak": {"eV": 86, "Å²": 21.1}, "BEB_rate_coefficient_for_Maxwellian_electrons_m³_per_s": {"kT = 2 eV": 2.3e-16, "kT = 3 eV": 2.4e-15, "kT = 5 eV": 2e-14, "kT = 10 eV": 1.2e-13}, "agreement": "Its first level, at 10.55 eV, is 4% above ωB97M-V's vertical ionisation energy. Its peak is 13% above that on Hartree–Fock's levels, and its rate at kT = 3 eV is 27% above theirs."}, "in_ωB97M-V": {"dipole_moment_D": 2.25, "mean_polarisability_Å³": 13.9}, "atoms_in_ωB97X-D3(BJ)_Å": "Si 0.000 0.000 0.000; C -0.025 -0.597 -1.763; H 0.998 -0.664 -2.164; H -0.602 0.080 -2.411; H -0.478 -1.600 -1.825; C 0.990 -1.166 1.062; H 2.031 -1.223 0.708; H 1.006 -0.832 2.112; H 0.565 -2.182 1.031; C -1.736 0.199 0.661; H -1.741 0.571 1.698; H -2.240 -0.781 0.661; H -2.338 0.881 0.041; F -1.069 2.627 -1.778; C -0.108 3.341 -1.148; F 0.948 3.407 -1.975; F -0.584 4.594 -0.985; C 0.249 2.736 0.205; O 0.802 1.466 0.078; H -0.673 2.749 0.812; H 0.980 3.414 0.674", "run_times": ["ωB97X-D3(BJ) relaxations of a neutral species, with its vibrations, and its single points in four functionals and with spin–orbit coupling, and its ions at that structure, its Hartree–Fock orbitals and its dipole in small fields, in PySCF (21 atoms): 1,028 s on 8 vCPUs (AMD EPYC).", "ωB97X-D3(BJ) single points of a neutral and its cation, with the neutral's Hartree–Fock orbitals and G0W0 levels, in PySCF (21 atoms): 222 s on 8 vCPUs (Intel Xeon)."]}